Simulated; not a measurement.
{"formula": "Ba2Si", "space_group": "Pnma", "property": "Bader charges", "method": {"name": "r²SCAN, with Bader's analysis of the density", "program": "our DFT code", "known_error": "In our tests on over 100 crystals, our DFT code's and VASP's mean charges of an element differed by 0.01 e in the median, and by about 0.3 e at most, in perchlorates, where our DFT code's match a calculation with all the electrons."}, "notes": ["Sites are numbered by element in the order of the structure's list, and are given only where an element's atoms differ by 0.05 e or more.", "A Bader charge is not an oxidation state: in a salt it's usually smaller, and in an alloy it also counts how the atoms share the space.", "Our own script averages the atoms' charges, and gives any maximum of the density on a bond between two like atoms of a non-metal or metalloid to those atoms."], "caution": "The crystal's structure or ground state is in some doubt; see the notes after the results.", "structure": {"cell": {"a": 8.465, "b": 5.411, "c": 10.12}, "sites": [["Ba", "4c", 0.0189, 0.25, 0.1715], ["Ba", "4c", 0.1464, 0.25, 0.5835], ["Si", "4c", 0.2492, 0.25, 0.9003]], "relaxed_in": "r²SCAN", "starting_structure": "a calculated one from the Materials Project"}, "values": {"mean_charges_e": {"Ba": 1.09, "Si": -2.18}, "charges_of_unlike_sites_e": {"Ba1": 1.12, "Ba2": 1.06}, "mean_basin_volumes_Å3": {"Ba": 32.7, "Si": 50.4}}, "ground_state": {"method": "r²SCAN", "program": "our DFT code", "energy_above_hull_meV_per_atom": 0, "magnetic_order": "none"}, "notes_on_the_results": {"notes": ["The remaining notes are on the crystal's structure and ground state.", "In r²SCAN, a gap as narrow as this crystal's is often half the real one, or less."]}, "run_times": {"this_property": ["Our DFT code, r²SCAN single point with Bader charges (12 atoms, 90 k-points): 28 s on 4 vCPUs (AMD EPYC)."]}}